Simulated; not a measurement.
{"formula": "Ga3AlN4", "space_group": "P-43m", "property": "point defect", "of": {"defect": "O on N's site"}, "method": {"name": "HSE06 supercell at one k-point, with the atoms held where r²SCAN left them after a search in PBEsol, and corrected for its size", "program": "VASP 6.6.1, with our DFT code for the band gap and the permittivities, and pydefect 0.10.1 for the correction", "known_error": "Twenty donors' levels were 0.13 eV from measured ones on average, but the eight deeper than 0.1 eV were 0.3 off and the worst 1.2."}, "notes": ["Charges from +1 to −1 were calculated, in a supercell of 72 atoms whose images lie 10.0 Å apart. There, at one mean-value k-point, away from Γ, VASP relaxed nine defect structures with PBEsol, and then, with r²SCAN, the best at each charge that the defect held. A relaxation stops, often at its first step in the second functional, once it is predicted to gain under 4 meV more in the first or 8 meV in the second, and that gain is counted. One that runs out of steps may have up to 50 meV left. The size correction (after Kumagai and Oba) uses a static permittivity of 9.4.", "Only the nearest neighbours are listed, so longer bonds may be left out.", "The remaining notes are on the crystal's structure and ground state.", "The gap in r²SCAN is typically 20 to 30% too narrow, by our tests."], "caution": "Some of these results are doubtful; see the notes after them.", "structure": {"cell": {"a": 4.466}, "sites": [["Ga", "3c", 0, 0.5, 0.5], ["Al", "1a", 0, 0, 0], ["N", "4e", 0.2447, 0.2447, 0.2447]], "relaxed_in": "r²SCAN", "starting_structure": "a calculated one from the Open Quantum Materials Database"}, "values": {"host_band_gap_eV": 3.63, "stable_charges": [1, 0], "transition_levels": [{"charges": "+1/0", "above_valence_band_eV": 3.59, "below_conduction_band_eV": 0.04, "kind": "shallow donor"}]}, "ground_state": {"method": "r²SCAN", "program": "our DFT code", "energy_above_hull_meV_per_atom": 12, "magnetic_order": "none"}, "notes_on_the_results": {"notes": ["VASP then ran HSE06 on two of the defect's structures and on the perfect cell, with the atoms held. Those are the states that were stable in r²SCAN or might become so, and the hybrid hasn't tested any other charge. The valence-band top is the perfect cell's highest level, moved by r²SCAN's step from its k-point to the true top, and the gap of 3.6 eV is HSE06's by our DFT code.", "As the Fermi level rises through the gap, the defect's charge goes from +1 to 0. (+1/0) is shallow: no deeper state of its electron was found, and a hydrogen-like model with a calculated band mass of 0.23 free-electron masses binds it by roughly 0.035 eV. No negative state was found to be stable in the gap.", "Counting from the valence-band top, the study from r²SCAN's energies, in the same gap, has (+1/0) shallow, about 0.035 eV from the conduction-band bottom by a hydrogen-like model.", "At a charge of +1, it has 1 Al at 1.91 Å and 3 Ga at 2.05 Å, where N had 1 Al at 1.89 Å and 3 Ga at 1.95 Å.", "At a charge of −1 the extra electrons spread widely from each of the search's usual starting structures that settled in PBEsol, whose conduction band lies too low. So four distorted starting structures were relaxed again at a k-point where that band lies 0.93 eV higher. The lowest structure that kept those electrons localised was relaxed in r²SCAN at the usual k-point, and kept them there too.", "A shallow level's depth isn't the hybrid's own, since the model takes its mass and permittivity from the study in r²SCAN. HSE06 often makes so wide a gap too narrow, by a few tenths of an eV or, in the widest, by over 2 eV, so levels may lie further from one edge or both than is given, and one just inside the true gap may be missed.", "The remaining notes are on the crystal's structure and ground state.", "Another structure of this formula, one from the Materials Project in space group Pm, lies 8 meV per atom below the crystal."]}, "run_times": {"this_property": ["Our DFT code, r²SCAN single point (8 atoms, 5×5×5 k-mesh): 5 s on 4 vCPUs (AMD EPYC).", "Our DFT code, HSE06 single point (8 atoms, 5×5×5 k-mesh): 6 s on 16 vCPUs (AMD EPYC).", "Our DFT code, r²SCAN single point with band energies (8 atoms, 256 k-points, bands at 4 k-points): 6 s on 4 vCPUs (AMD EPYC).", "Our DFT code, r²SCAN DFPT Γ-point phonons, permittivity and Born charges with their ground state (8 atoms, 256 k-points, further k-points of its own for the field's response): 11 s on 16 vCPUs (AMD EPYC).", "pydefect, finite-size charge corrections, 13 runs: 2 to 3 s each on 4 vCPUs (AMD EPYC), summing to 27 s.", "Its runs, timed or not, include those on the perfect crystal, and the semilocal search for the defect's structures."]}}